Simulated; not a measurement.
{"formula": "La2NiAg", "space_group": "P4/mmm", "property": "optical response and colour of a metal", "method": {"name": "r²SCAN", "program": "dft", "known_error": "In our tests on 21 metals, its reflectance near 633 nm missed the measured one by 4 percentage points in the median, but by 19 to 28 in copper, TiN and AuAl₂, and in an earlier test by 38 in VN."}, "notes": ["The spectrum is that of independent particles, without local fields or spin–orbit coupling. The free electrons' damping isn't calculated, but taken as 0.1 eV. The transitions between bands are smeared by 0.1 eV, and their lifetimes, which would smooth peaks and dips, are left out.", "A reflectance is a flat surface's at normal incidence, and the colour is that of its mirror reflection in daylight. They and ε are means over polarisations. The film is free-standing and has that mean ε, and the sunlight is AM1.5G. The sphere is far smaller than the wavelength, and a value for a range is a mean over photon energy. The dip is the lowest clear local minimum from 390 to 750 nm, and its place is only rough.", "r²SCAN puts the filled d bands of Ag too high, so any transitions from them begin too low, in a true metal by some tenths of an eV. r²SCAN misplaces the f levels of La, so the transitions from or to them are unreliable.", "The lowest plasmon is taken as the first energy at which ε₁ rises through zero with an ε₂ under 2, or under 5 if that zero is sharp. The strongest peak of energy loss can lie far higher. Over 8 eV ε₁ often grazes zero, so the plasmon can be many eV wide, and another zero could have counted. Its energy hasn't been tested against measurement."], "caution": "The crystal's structure or ground state is in some doubt; see the notes after the results.", "values": {"unscreened_plasma_energy_of_free_electrons_eV": 4.83, "least_unscreened_plasma_energy_over_polarisations_eV": 4.61, "polarisation_of_plasmon_and_onset": "none, as they are those of the mean ε", "lowest_plasmon_eV": 11.03, "interband_onset_eV": null, "reflectance_percent": {"450 nm": 45, "550 nm": 54, "633 nm": 53, "650 nm": 53}, "permittivity_at_633_nm": {"ε1": -1.3, "ε2": 18}, "dip_in_reflectance": {"wavelength_nm": 420, "reflectance_percent": 44}, "interband_ε2": {"0.5 eV": 35, "0.75 eV": 18, "1 eV": 17, "1.25 eV": 14, "1.5 eV": 18, "2 eV": 17, "3 eV": 11, "5 eV": 6.9}, "plasmonic_quality_−ε1/ε2_at_633_nm": 0.07, "colour_CIELAB": {"L*": 78, "a*": -4, "b*": 6, "C*": 8}, "sunlight_absorbed_by_an_opaque_piece_percent": 43, "daylight_through_a_10_nm_film_percent": 27, "width_of_hyperbolic_range_eV": 0.0, "absorption_of_a_small_sphere_in_water_um2_per_um3": {"400 to 700 nm": 19, "700 to 1350 nm": 7.5}, "mean_interband_ε2_from_800_to_2500_nm": 18}, "structure": {"cell": {"a": 3.621, "c": 7.552}, "sites": [["La", "2g", 0, 0, 0.2218], ["Ni", "1c", 0.5, 0.5, 0], ["Ag", "1d", 0.5, 0.5, 0.5]], "relaxed_in": "r²SCAN", "starting_structure": "a calculated one from the Alexandria database"}, "ground_state": {"method": "r²SCAN", "program": "dft", "energy_above_hull_meV_per_atom": 53, "magnetic_order": "none"}, "notes_on_the_results": {"notes": ["The free electrons' plasma energy is 4.83 eV (4.9 across c and 4.6 along c). The mean ε₁ first rises through zero at 1.35 eV, but with an ε₂ of 16 that is too damped to count as a plasmon. The lowest zero that is sharp, or has little loss, is the plasmon at 11.03 eV.", "Up to 8 eV, the mean ε₂ of the transitions between bands has a local peak of 19 at 1.7 eV. It is already over 1 at 0.3 eV, the lowest energy that is looked at, so no onset is given. A clear window, in which it stays under 1 just above the plasmon, is looked for only where the plasmon lies under 5 eV.", "The absorption of a small sphere of it in water has no strong, clear peak between 0.5 and 5 eV, but rises to 73 μm² per μm³ by 5 eV. The sphere's plasmon needs ε₁ near −3.5 and a small ε₂.", "From 1.29 eV to 1.82 eV, ε₁ is negative for one polarisation and positive for another, and that is the widest of several such stretches. But to count as hyperbolic it has to be larger in size than ε₂ in both, and no such range is 0.05 eV wide. Within that stretch it comes nearest at 1.33 eV, where ε is −1.7 + 16i across c and 1.8 + 16i along c.", "The remaining notes are on the crystal's structure and ground state.", "Another structure of this formula, one built by analogy with a form of La₂CoAg, in space group P2_1/m, lies 49 meV per atom below the crystal."]}, "run_times": {"this_property": ["r²SCAN single point with independent-particle optics (4 atoms, 576 k-points, 90 bands, k·p interpolation between the k-points): 86 s on 4 vCPUs (Intel Xeon)."]}}